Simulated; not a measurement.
{"formula": "CaIr2Zn4", "space_group": "I4/mmm", "property": "Bader charges", "method": {"name": "r²SCAN, with Bader's analysis of the density", "program": "our DFT code", "known_error": "In our tests on over 100 crystals, our DFT code's and VASP's mean charges of an element differed by 0.01 e in the median, and by about 0.3 e at most, in perchlorates, where our DFT code's match a calculation with all the electrons."}, "notes": ["A Bader charge is not an oxidation state: in a salt it's usually smaller, and in an alloy it also counts how the atoms share the space.", "Our own script averages the atoms' charges, and gives any maximum of the density on a bond between two like atoms of a non-metal or metalloid to those atoms.", "Electrons between the atoms, as in an electride, count as an atom's unless the density has a maximum there.", "The values leave out spin–orbit coupling."], "values": {"mean_charges_e": {"Ca": 1.35, "Ir": -0.98, "Zn": 0.15}, "mean_basin_volumes_Å3": {"Ca": 12.5, "Ir": 21.2, "Zn": 13.6}}, "structure": {"cell": {"a": 6.336, "c": 5.446}, "sites": [["Ca", "2a", 0, 0, 0], ["Ir", "4d", 0, 0.5, 0.25], ["Zn", "8h", 0.3051, 0.3051, 0]], "relaxed_in": "r²SCAN", "starting_structure": "a calculated one from the Alexandria database"}, "ground_state": {"method": "r²SCAN", "program": "our DFT code", "energy_above_hull_meV_per_atom": 61, "magnetic_order": "none"}, "run_times": {"this_property": ["Our DFT code, r²SCAN single point with Bader charges (7 atoms, 768 k-points): 15 s on 4 vCPUs (AMD EPYC)."]}}